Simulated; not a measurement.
{"formula": "TiTaSe", "space_group": "P4/nmm", "property": "Bader charges", "method": {"name": "r²SCAN+rVV10, with Bader's analysis of the density", "program": "our DFT code", "known_error": "In our tests on over 100 crystals, our DFT code's and VASP's mean charges of an element differed by 0.01 e in the median, and by about 0.3 e at most, in perchlorates, where our DFT code's match a calculation with all the electrons."}, "notes": ["A Bader charge is not an oxidation state: in a salt it's usually smaller, and in an alloy it also counts how the atoms share the space.", "Our own script averages the atoms' charges, and gives any maximum of the density on a bond between two like atoms of a non-metal or metalloid to those atoms.", "Electrons between the atoms, as in an electride, count as an atom's unless the density has a maximum there.", "The values leave out spin–orbit coupling."], "structure": {"origin_choice": 2, "cell": {"a": 3.352, "c": 9.88}, "sites": [["Ti", "2c", 0.25, 0.25, 0.2489], ["Ta", "2c", 0.25, 0.25, 0.923], ["Se", "2c", 0.25, 0.25, 0.6454]], "relaxed_in": "r²SCAN+rVV10", "starting_structure": "a calculated one from the Alexandria database"}, "values": {"mean_charges_e": {"Ti": 1.2, "Ta": -0.08, "Se": -1.11}, "mean_basin_volumes_Å3": {"Ti": 11.2, "Ta": 19.1, "Se": 25.2}}, "ground_state": {"method": "r²SCAN+rVV10", "program": "our DFT code", "energy_above_hull_meV_per_atom": 20, "magnetic_order": "none"}, "run_times": {"this_property": ["Our DFT code, r²SCAN+rVV10 single point with Bader charges (6 atoms, 768 k-points): 29 s on 4 vCPUs (AMD EPYC)."]}}